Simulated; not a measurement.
{"formula": "FeInGaF6", "space_group": "C2", "property": "phonon spectrum", "method": {"name": "harmonic phonons by finite displacements in r²SCAN+U", "program": "Our DFT code for the forces and phonopy 4.13 for the interpolation, with our own scripts for the force constants and sums", "known_error": "In our tests of r²SCAN, 11 of 136 crystals with a measured structure had an imaginary mode, and in 7 crystals whose lowest mode was at 20i to 73i cm⁻¹, VASP's lay within 9 cm⁻¹ of it."}, "notes": ["The force constants are from frozen waves at 6 distinct wavevectors, on a superlattice that is at least 10 Å across.", "The LO–TO splitting is from Born charges and ε∞ found by perturbation theory in our DFT code with PBEsol+U, on the crystal as relaxed in PBEsol+U, with a U of 3.5 eV on Fe, so the longitudinal modes and the highest frequency are less sure than the rest.", "The optical frequencies at Γ are without the shift of the longitudinal modes.", "The zone's boundary is listed only where a wave doubles the cell.", "The dispersion's lines are in the reciprocal axes of the conventional cell, and run from Γ up to the wave that doubles the primitive cell. A point with * is interpolated, which is least sure for the lowest branches, and can make a real mode imaginary. At ζ = 0 the longitudinal modes have their shift for that direction.", "A negative frequency is an imaginary one.", "Wavevectors q are in the reciprocal axes of the conventional cell. After ≡ comes the shortest equivalent one.", "The remaining notes are on the crystal's structure and ground state.", "The crystal's structure is within 0.1 Å of space group P312.", "In our tests on five chlorides and bromides, the gap in r²SCAN with a U was up to 1.5 eV too narrow. We have tested no fluoride, whose gap may be several eV too narrow.", "r²SCAN+U can choose the wrong magnetic order, or give one to a crystal that really has none.", "With a U, an order of the d orbitals can distort a crystal far more than it really does."], "caution": "Some of these results are doubtful; see the notes after them.", "values": {"has_imaginary_modes": true, "most_imaginary_frequency_cm-1": -61, "most_imaginary_at": "q = (1, 0, 0) ≡ (0, 1, 0)", "highest_frequency_cm-1": 520, "optical_frequencies_at_gamma_cm-1": [34, 53, 56, 77, 112, 116, 124, 156, 179, 200, 216, 260, 272, 275, 329, 342, 348, 360, 370, 414, 447, 475, 478, 510], "highest_longitudinal_frequency_at_gamma_cm-1": 518, "frequencies_at_zone_boundary_cm-1": {"q = (1, 0, 0) ≡ (0, 1, 0)": [-61, 26, 40, 49, 56, 73, 84, 118, 132, 150, 167, 190, 193, 229, 256, 275, 301, 330, 342, 363, 366, 402, 423, 434, 469, 506, 520], "q = (1/2, 1/2, 1/2)": [-47, 32, 37, 45, 59, 73, 80, 114, 133, 152, 153, 185, 195, 204, 262, 267, 315, 327, 340, 361, 383, 388, 417, 442, 484, 485, 514], "q = (1, 0, 1/2) ≡ (0, 1, 1/2)": [-45, 33, 38, 44, 49, 74, 80, 116, 140, 143, 158, 185, 194, 228, 259, 285, 295, 329, 345, 352, 382, 397, 420, 433, 483, 486, 514], "q = (1/2, 1/2, 0)": [15, 34, 38, 49, 57, 70, 82, 118, 128, 154, 162, 187, 195, 203, 258, 267, 313, 327, 350, 363, 374, 395, 419, 439, 473, 506, 516], "q = (0, 0, 1/2)": [34, 36, 43, 43, 63, 86, 95, 114, 119, 124, 169, 171, 202, 217, 264, 272, 279, 342, 351, 352, 369, 390, 414, 466, 471, 509, 511]}, "dispersion_cm-1": {"(ζ, 0, 0)": {"ζ = 0": [0, 0, 0, 52, 53, 57, 82, 113, 116, 124, 156, 179, 200, 232, 260, 275, 275, 334, 342, 357, 370, 409, 414, 448, 478, 510, 510], "ζ = 1/2*": [25, 41, 48, 53, 59, 65, 79, 115, 135, 154, 161, 173, 195, 220, 239, 282, 306, 326, 355, 364, 370, 393, 419, 439, 482, 499, 515], "ζ = 1": [-61, 26, 40, 49, 56, 73, 84, 118, 132, 150, 167, 190, 193, 229, 256, 275, 301, 330, 342, 363, 366, 402, 423, 434, 469, 506, 520]}, "(0, ζ, 0)": {"ζ = 0": [0, 0, 0, 34, 56, 73, 77, 112, 116, 124, 156, 180, 209, 216, 264, 272, 287, 329, 343, 348, 360, 413, 428, 447, 475, 508, 518], "ζ = 1/2*": [-52, 10, 39, 49, 58, 63, 91, 103, 120, 132, 173, 199, 209, 215, 238, 281, 296, 336, 341, 352, 361, 412, 424, 439, 473, 508, 519], "ζ = 1": [-61, 26, 40, 49, 56, 73, 84, 118, 132, 150, 167, 190, 193, 229, 256, 275, 301, 330, 342, 363, 366, 402, 423, 434, 469, 506, 520]}, "(0, 0, ζ)": {"ζ = 0": [0, 0, 0, 34, 53, 77, 101, 116, 117, 125, 161, 179, 200, 216, 260, 272, 275, 330, 342, 351, 370, 388, 414, 473, 478, 503, 510], "ζ = 1/4*": [21, 22, 42, 43, 50, 81, 100, 115, 117, 125, 163, 177, 201, 216, 263, 272, 277, 335, 346, 352, 370, 389, 414, 469, 475, 506, 511], "ζ = 1/2": [34, 36, 43, 43, 63, 86, 95, 114, 119, 124, 169, 171, 202, 217, 264, 272, 279, 342, 351, 352, 369, 390, 414, 466, 471, 509, 511]}}, "density_of_states": {"bin_width_cm-1": 40, "percent_of_modes": [5, 15, 8, 8, 8, 7, 6, 5, 10, 7, 6, 5, 8], "percent_imaginary": 2.9}, "mean_frequency_cm-1": null, "zero_point_energy_meV_per_atom": null, "vibrational_entropy_J_per_K_mol_atoms": null, "isochoric_heat_capacity_J_per_K_mol_atoms": null}, "structure": {"cell": {"a": 5.357, "b": 9.316, "c": 5.87, "beta": 90.08}, "sites": [["Fe", "2a", 0, 0, 0], ["In", "2b", 0, 0.6645, 0.5], ["Ga", "2a", 0, 0.3333, 0], ["F", "4c", 0.121, 0.1781, 0.8196], ["F", "4c", 0.1656, 0.47, 0.8154], ["F", "4c", 0.2027, 0.8473, 0.8228]], "relaxed_in": "r²SCAN+U (U = 2.5 eV on Fe)", "starting_structure": "a calculated one from the Alexandria database"}, "ground_state": {"method": "r²SCAN+U", "program": "our DFT code", "energy_above_hull_meV_per_atom": 37, "magnetic_order": "ferromagnetic", "kind_of_order_is_decided_in_this_method": false}, "notes_on_the_results": {"notes": ["There are imaginary modes at 3 of the 6 wavevectors that were calculated. The lowest calculated mode is 61i cm⁻¹ at the zone-boundary point q = (1, 0, 0) ≡ (0, 1, 0). It has 60% of its kinetic energy on F, 20% on Ga and 19% on In. F moves furthest. So the crystal would distort at 0 K, unless zero-point motion prevents it. Heat can make such a structure stable, which harmonic phonons can't show.", "The sums over the modes don't count as values, since they need every mode to be real. With every imaginary mode, which is 2.9% of all, taken as a real one of the same size, the sums over the zone give a mean frequency of 241 cm⁻¹, a zero-point energy of 44.7 meV per atom, and at 298 K an entropy of 30.8 and a heat capacity of 21.6 J/(K·mol of atoms).", "The forces are those of its calculated ferromagnetic order at 0 K.", "Its d or f orbitals are ordered, and how its modes split depends on which of their states the search found.", "The remaining notes are on the crystal's structure and ground state.", "The crystal's relaxation began in space group P312 with 9 atoms in the primitive cell, and didn't keep that symmetry.", "The magnetic order is undecided, since the lowest states are too close to rank with confidence.", "The gap depends on the order: in r²SCAN+U and on the same k-points, another state, with opposed spins and no net moment, has a gap that is 0.06 eV wider."]}, "run_times": {"this_property": ["Our DFT code, r²SCAN+U single point, 128 runs (spin-polarised): from 14 s (9 atoms, 128 k-points) to 57 s (18 atoms, 64 k-points) on 16 vCPUs, summing to 74 min.", "Our DFT code, PBEsol+U single point, 4 runs (9 atoms, spin-polarised): from 7 s (36 k-points, light settings) to 15 s (60 k-points) on 4 vCPUs (AMD EPYC), summing to 42 s.", "Our DFT code, PBEsol+U search for the lowest filling of the orbitals, 2 runs (9 atoms, 3×3×3 k-mesh, spin-polarised, light settings): 9 to 26 s each on 4 vCPUs (AMD EPYC).", "Our DFT code, PBEsol+U relaxation (9 atoms, 60 k-points, spin-polarised, 7 steps): 29 s on 4 vCPUs (AMD EPYC).", "Our DFT code, PBEsol+U relaxation (9 atoms, 300 k-points, spin-polarised, 2 steps): 15 s on 16 vCPUs (AMD EPYC).", "Our DFT code, PBEsol+U single point with band energies (9 atoms, 300 k-points, bands at 117 k-points, spin-polarised): 16 s on 16 vCPUs (AMD EPYC).", "Our DFT code, PBEsol+U single point with band energies (9 atoms, 300 k-points, bands at 31 k-points, spin-polarised): 36 s on 4 vCPUs (AMD EPYC).", "Our DFT code, PBEsol+U DFPT permittivity and Born charges with their ground state (9 atoms, 60 k-points, 144-point k-mesh for the field's response in a reduced basis, 960-point k-mesh for the sum of the electric susceptibility, spin-polarised): 2.2 min on 16 vCPUs (AMD EPYC).", "phonopy, phonon spectrum and thermal properties from given force constants (9 atoms): 4 s on 4 vCPUs (AMD EPYC).", "phonopy, phonon density of states from given force constants (9 atoms): 3 s on 4 vCPUs (AMD EPYC).", "phonopy, phonon dispersion from given force constants (9 atoms): 2 s on 4 vCPUs (AMD EPYC).", "Together these used 21 vCPU-hours."]}}